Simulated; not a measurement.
{"formula": "BaYTl2", "space_group": "P4/mmm", "property": "relaxed structure and formation energy", "method": {"name": "r²SCAN", "program": "our DFT code", "known_error": "On alloys and other crystals with few anions or none in our tests, it missed measured formation enthalpies by 0.05 eV per atom and volumes by 1.5% on average. Its competing phases and elements may have used any of our builds. Put on one zero, their energies agreed within 0.13 meV per atom in nine of ten, but about one magnetic run in fifty ended in another state."}, "notes": ["A learned potential took the relaxation's first steps, and DFT finished it. No distortion of lower symmetry was looked for, except any that an order of spins or orbitals brings, so the crystal may be unstable against one.", "The values with spin–orbit coupling rest on a further run, with no atom moved. All the others leave it out. In our tests on six compounds, our DFT code and VASP differed by 0.01 eV per atom on average in the coupling's effect on the formation energy.", "The hull is built from a list of measured and predicted phases of these elements, in the same method. Most of those were relaxed by a learned potential and then loosely by DFT, which in a few left the potential's cell as it was.", "In our tests the cohesive energies of 22 transition metals missed by 0.4 eV per atom on average, and a compound carries its elements' errors in proportion.", "Without spin–orbit coupling, which lowers free atoms of Tl, Pb, Bi and Po, the cohesive energy is too high.", "The states at the Fermi level are averaged over about 0.1 eV.", "The formation energy is relative to bcc Ba, hcp Y (ferromagnetic in r²SCAN, unlike the real metal; the moments lower that metal by about 40 meV per Y atom) and hcp Tl.", "Our list of phases has no other structure of this formula, so none was compared."], "structure": {"cell": {"a": 3.986, "c": 8.113}, "sites": [["Ba", "1a", 0, 0, 0], ["Y", "1b", 0, 0, 0.5], ["Tl", "2h", 0.5, 0.5, 0.2923]], "relaxed_in": "r²SCAN", "before_relaxation": {"source": "a calculated one from the Alexandria database", "space_group": "P4/mmm", "cell": {"a": 3.994, "c": 8.241}, "sites": [["Ba", "1a", 0, 0, 0], ["Y", "1b", 0, 0, 0.5], ["Tl", "2h", 0.5, 0.5, 0.2905]]}}, "values": {"formation_energy_eV_per_atom": -0.502, "energy_above_hull_meV_per_atom": 17, "cohesive_energy_eV_per_atom": 3.08, "band_gap_eV": 0.0, "states_at_fermi_level_per_eV_per_atom": 0.62, "unenhanced_sommerfeld_coefficient_mJ_per_K2_per_mol_of_atoms": 1.46, "density_g_per_cm3": 8.18, "volume_Å3_per_atom": 32.23, "magnetic_order": "none", "formation_energy_with_spin_orbit_eV_per_atom": -0.555, "band_gap_with_spin_orbit_eV": 0.0, "states_at_fermi_level_with_spin_orbit_per_eV_per_atom": 0.64, "dimensions_of_bonding": 3, "is_polar": false, "nearest_neighbours_Å": {"Y–Tl": 3.28, "Ba–Tl": 3.68}, "neighbours": {"Ba": "8 Tl at 3.68 Å, 4 Ba at 3.99 Å and 2 Y at 4.06 Å", "Y": "8 Tl at 3.28 Å, 4 Y at 3.99 Å and 2 Ba at 4.06 Å", "Tl": "4 Y at 3.28 Å, 1 Tl at 3.37 Å and 4 Ba at 3.68 Å"}, "lowest_mixture_of_other_formulas": [{"formula": "Y3Tl2", "space_group": "I4/mcm", "share_of_atoms": 0.417, "formation_energy_eV_per_atom": -0.51, "structure_is_by_analogy": true}, {"formula": "BaTl", "space_group": "Cmcm", "share_of_atoms": 0.333, "formation_energy_eV_per_atom": -0.531, "structure_is_by_analogy": true}, {"formula": "BaTl2", "space_group": "P6_3/mmc", "share_of_atoms": 0.25, "formation_energy_eV_per_atom": -0.514, "structure_is_from": "the Materials Project"}], "energy_above_that_mixture_meV_per_atom": 17}, "notes_on_the_results": {"notes": ["The relaxed crystal is itself among the listed phases, one from Alexandria.", "No lower state came from starting with parallel or opposed spins."]}, "run_times": {"relaxation_and_ground_state": ["The learned potential PET-MAD, first guess at the structure, which DFT may not use (4 atoms): 13 s on 4 vCPUs (Intel Xeon).", "Our DFT code, r²SCAN single point, 10 runs: from 5 s (4 atoms, 294 k-points, light settings) to 15 s (8 atoms, 196 k-points, spin-polarised, light settings) on 4 vCPUs (Intel Xeon), summing to 87 s.", "Our DFT code, r²SCAN relaxation (4 atoms, 294 k-points, 4 steps): 9 s on 4 vCPUs (Intel Xeon).", "Our DFT code, r²SCAN relaxation (4 atoms, 1,620 k-points, 5 steps): 9 s on 16 vCPUs (Intel Xeon).", "Our DFT code, r²SCAN single point with band energies (4 atoms, 384 k-points, bands at 164 k-points): 12 s on 4 vCPUs (Intel Xeon).", "Our DFT code, r²SCAN single point with density of states (4 atoms, 1,000 k-points): 16 s on 4 vCPUs (Intel Xeon).", "Our DFT code, r²SCAN+SOC single point with density of states (4 atoms, 1,000 k-points): 17 s on 16 vCPUs (Intel Xeon).", "Together these used 16 vCPU-minutes."]}}